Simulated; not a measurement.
{"defect": "a vacancy of O", "place": "3.0 Å into the amorphous Al₂O₃ from interface 2, the lower As-terminated (001) face of In₀.₅Ga₀.₅As under Al₂O₃", "stack": "Al₂O₃ on As-terminated In₀.₅Ga₀.₅As(001)", "series": ["the O vacancy in a stack of Al₂O₃ on As-terminated In₀.₅Ga₀.₅As(001), by its depth at interface 2, the lower As-terminated (001) face of In₀.₅Ga₀.₅As under Al₂O₃"], "model": "The clean cell has 247 atoms and is 11.8 × 11.7 Å in the plane. It repeats 20 Å of In₀.₅Ga₀.₅As and 12 Å of amorphous Al₂O₃, with no vacuum. The cell is a periodic stack of 20 Å of In₀.₅Ga₀.₅As(001), at its own r²SCAN lattice in the plane, and 12 Å of amorphous Al₂O₃, of about 3.2 g/cm³. The alloy is ordered, with In and Ga in alternate planes that are normal to the interface. The channel's two faces have 13 As–Al and 4 As–H bonds, and 4 As–As between their own atoms. The film has just enough oxygen to close every shell. The learned potentials NEP89 and PET-MAD melted the film and cooled it over about 110 ps, with restraints that kept the faces' chosen bonds, the layers and a small dipole, and kept it from crystallising. It was chosen from several such quenches for a clean gap and a weak field in the channel, in r²SCAN. r²SCAN made and undid 12 defects in it, to let it settle, and relaxed its atoms and its period. A real interface has many local structures, and this is only one model. Its faces' As was allowed to bond to the film's metal but not to O, which sets a large dipole. Seven As atoms there are threefold. In HSE06 the film's bands, and probably its defects' levels with them, lie 1.7 eV lower against the channel than on a cation-terminated (001) face, and the barrier for electrons is 1.1 eV in place of 2.8. Measured barriers are nearer the latter.", "method": "Plane-wave PAW DFT in our DFT code, with waves that fade out about a cutoff of 510 eV and end at 561, the one k-point (¼, ¼, ¼) and 0.01 eV of Gaussian smearing. The meta-GGA r²SCAN and the screened hybrid HSE06 each relaxed all the atoms, at a fixed lattice. The learned potential PET-MAD, which knows no charge, relaxed 54 starts near this site and proposed 24 forms. Rough neutral single points, and then the relaxed states' orbitals, suggested which charges could be stable with the Fermi level between about -1.6 and 1.7 eV on HSE06's scale below. No charge past ±4 was tried, nor past ±2 in a cell that differs from the clean one only by an O atom or an added H. r²SCAN relaxed the likeliest forms, and some that were built by rule, with the charge +2 or 0. In each charge that it held, it also relaxed any new form among the lowest two that another learned potential found from those forms and 32 or more distortions. That search had two rounds, whose starts and forms are counted together, repeats included. The second had more and other distortions, and handed up to twice as many forms to r²SCAN. HSE06 relaxed the lowest of them and further starts, with the charge 0. Each charge's lowest state was then solved again, in every functional, with a free spin and a search for lower electronic states. A charge counts only if it stays at the defect. Its periodic images are removed by this study's own solution of Komsa and Pasquarello's model, with a Gaussian charge and a fitted dipole between layers of calculated permittivity, lined up at the far atoms. As a check, HSE06 relaxed each state again in a cell of twice the area, without that search. A layer's band edges are calculated apart, in the same functional on a k-mesh, and lined up by the potential at its inner atoms. They are the bulk material's, and lack a thin layer's confinement, though a monolayer's are those of the lone sheet. A crystal's have r²SCAN's shift from spin–orbit coupling, which nothing else has, and a glass's lie in the tails of its bands. No energy has vibrations or temperature.", "known_errors": "Against 10 measured levels of dangling bonds at Si and SiC under SiO₂, HSE06 was 0.58 eV off on average (28% of the gap). That failed our check, as it did no better between like cases than predicting no change. On Si its +1/0 levels were on average 0.31 eV too low (28%), and its 0/−1 levels 0.13 eV too high (12%). On SiC those of a C adatom over a second-layer C, which may not be the measured centre, were 2.01 eV too high (62%). Against 46 measured levels of main-group defects in bulk crystals, placed in the middle of such stacks' channels, HSE06 gave a value for 43, and was 0.13 eV off on average (7% of the gap). That missed our marks, but beat predicting no change between like cases. Against 24 measured levels of transition metals placed likewise, HSE06 was 0.18 eV off on average (13% of the gap). That passed our check. Against 9 measured levels in insulators, which are less surely assigned, HSE06 gave a value for 7, and was 0.54 eV off on average (8% of the insulator's calculated gap), mostly too low. That missed our marks, but beat predicting no change between like cases. Against 36 measured valence offsets at insulators, HSE06 was 0.73 eV off on average (36% of their size), mostly too low. That missed our marks, but beat predicting no change between like cases. HSE06's isotropic hyperfine couplings were a median of 22% from 9 measured ones. That missed our marks, but beat predicting no change between like cases. This stack's HSE06 barrier for holes from In₀.₅Ga₀.₅As into amorphous Al₂O₃, as a mean over its interfaces, is 1.17 eV (44%) over one laboratory's measurement. This stack's HSE06 barrier for electrons from the valence edge of In₀.₅Ga₀.₅As into amorphous Al₂O₃, as a mean over its interfaces, is 1.76 eV (52%) under the median of 2 laboratories' measurements. A 4×4 k-mesh moved r²SCAN's formation energies of seven defects by up to 0.03 eV (about 1%) in a stack on Si that is 12 Å wide, and a Si vacancy's by 0.18 eV (about 5%) in one of 11 Å. The search for forms had one round unless the method says two, and it can miss a lower one, above all in a glass. After one round, a harder search put some charge over 0.1 eV lower in r²SCAN in 18 of 70 random defects, by 0.55 eV on average (19% of those formation energies) and up to 1.3. After two, a third round did so in 8 of 50 others, by 0.47 eV on average (23% of those formation energies) and up to 1.0. A state with fewer than two unpaired electrons had our DFT code's light search for lower electronic states, and its standard one lowered none of 180 such states. In 139 defects, VASP's r²SCAN levels on the same structures differed by 0.02 eV on average (0.8% of the first layer's HSE06 gap).", "notes": ["In HSE06 these atoms have left their sites in the clean stack, by up to 2.0 Å: in charge 0, Al129. The energies and levels of such a charge include that rearrangement.", "In charge 0 the atoms ended in different forms in HSE06 and r²SCAN, so part of their difference is one of structure.", "In HSE06's charge 0 the stack has rebonded well beyond the defect, and an atom over 5 Å away has moved by over 1 Å. Its energy and levels include that rearrangement.", "No vacancy was annealed. An ionic glass can close up around an ionised one, so charge +2 may reach lower forms, which would raise its levels. In two bulk cells of amorphous IGZO, anneals gained 0.5 to 0.9 eV, though much of that may have been the glass's own ageing.", "Other charges were tried only in r²SCAN, which gave none that HSE06 took up. This cell can't show a shallow level.", "The defect may have further levels in its own layer's wider gap, since a charge whose orbital lies in the bands of In₀.₅Ga₀.₅As can't be kept on it here."], "conventions": "Edges, levels and orbitals count from each functional's own valence edge of In₀.₅Ga₀.₅As, where that layer comes nearest to the defect. A formation energy has the Fermi level there, and exchanges atoms with O₂ molecules. Atoms keep their numbers in the clean stack. The near atoms' places count from the defect's centre, with z across the layers. Each is at its periodic image nearest that, so a bond may cross the cell's edge. An IAO charge is an atom's charge in our DFT code's intrinsic atomic orbitals.", "the_site_in_the_clean_stack_in_HSE06": {"atoms": [{"atom": "O133", "bonds_angstrom": ["Al 1.811", "Al 1.821", "Al 1.843"], "bond_angles_degrees": [117.4, 120.8, 121.5], "iao_charge": -0.88}], "distances_between_its_neighbours_angstrom": [3.1, 3.18, 3.2]}, "band_edges_eV": {"HSE06": {"In₀.₅Ga₀.₅As": {"valence": 0.0, "conduction": 0.52}, "amorphous Al₂O₃": {"valence": -3.7, "conduction": 1.74}}, "HISS": {"In₀.₅Ga₀.₅As": {"valence": 0.0, "conduction": 0.84}, "amorphous Al₂O₃": {"valence": -4.3, "conduction": 2.21}}, "TASK": {"In₀.₅Ga₀.₅As": {"valence": 0.0, "conduction": 0.83}, "amorphous Al₂O₃": {"valence": -3.43, "conduction": 2.69}}, "r²SCAN": {"In₀.₅Ga₀.₅As": {"valence": 0.0, "conduction": 0.19}, "amorphous Al₂O₃": {"valence": -3.07, "conduction": 1.31}}, "G₀W₀ from HSE06, in the bulk crystal, on HSE06's scale, with no like correction to the defect's levels": {"known_error": "G₀W₀'s edges aren't shown to be better than the hybrids'. It has no vertex terms or vibrations, its gap of Si is 1.41 eV, or 26% over the 1.12 measured at room temperature, and a start from r²SCAN made seven crystals' gaps 6 to 15% narrower.", "In₀.₅Ga₀.₅As": {"valence": -0.53, "conduction": 0.14}}}, "lowest held charges as the Fermi level rises through the gap of In₀.₅Ga₀.₅As": {"HSE06": ["0"], "HISS": ["0"], "TASK": ["0"], "r²SCAN": ["0"]}, "charge_states": [{"charge": "0", "formation_energy_eV": {"HSE06": 6.32, "HISS": 6.73, "r²SCAN": 6.86}, "in_HSE06": {"net_spin_moment_mu_B": 0, "atoms": [{"atom": "Al129", "bonds_angstrom": {"O237": 1.755, "O215": 1.774, "O141": 1.781, "O195": 1.856}, "bond_angles_degrees": [85.7, 99.6, 111.7, 113.7, 120.7, 122.4], "iao_charge": 1.38, "iao_charge_in_the_clean_stack": 1.38}, {"atom": "Al146", "bonds_angstrom": {"O127": 1.827, "O181": 1.84, "O177": 1.992, "O238": 2.059, "Al188": 2.73}, "iao_charge": 0.95, "iao_charge_in_the_clean_stack": 1.3}, {"atom": "Al188", "bonds_angstrom": {"O163": 1.85, "O175": 1.991, "O231": 2.168, "As2": 2.629, "Al146": 2.73}, "iao_charge": 0.76, "iao_charge_in_the_clean_stack": 1.14}, {"atom": "Al124", "bonds_angstrom": {"O224": 1.79, "O131": 1.804, "O136": 1.848, "O159": 1.865}, "bond_angles_degrees": [82.6, 83.3, 111.7, 118.4, 118.7, 145.4], "iao_charge": 1.34, "iao_charge_in_the_clean_stack": 1.32}, {"atom": "O244", "bonds_angstrom": {"Al196": 1.743, "Al150": 1.879, "Al165": 1.888}, "bond_angles_degrees": [92.2, 120.6, 128.5], "iao_charge": -0.88, "iao_charge_in_the_clean_stack": -0.89}, {"atom": "O221", "bonds_angstrom": {"Al184": 1.735, "Al194": 1.757, "Al109": 1.868}, "bond_angles_degrees": [102.6, 116.4, 118.6], "iao_charge": -0.91, "iao_charge_in_the_clean_stack": -0.86}, {"atom": "O139", "bonds_angstrom": {"Al189": 1.711, "Al223": 1.776, "Al158": 2.023}, "bond_angles_degrees": [90.5, 92.6, 134.6], "iao_charge": -0.92, "iao_charge_in_the_clean_stack": -0.89}, {"atom": "Al155", "bonds_angstrom": {"O174": 1.729, "O243": 1.732, "O226": 1.743, "O164": 1.805}, "bond_angles_degrees": [87.5, 103.0, 110.9, 112.5, 118.4, 119.0], "iao_charge": 1.39, "iao_charge_in_the_clean_stack": 1.34}], "distances_across_the_defect_angstrom": {"Al146–Al188": 2.73, "Al129–Al188": 4.66, "Al129–Al146": 5.2}, "new_bonds_angstrom": {"Al129–O195": 1.86, "Al129–O215": 1.77, "O139–Al158": 2.02, "O143–Al230": 2.15, "Al146–Al188": 2.73, "Al150–O244": 1.88, "Al166–O209": 2.22, "O167–Al173": 2.2, "Al178–O202": 2.11, "O187–Al230": 1.88}, "broken_bonds_angstrom": {"Al124–O244": 2.4, "Al129–O221": 3.04, "O139–Al155": 3.19, "Al150–O195": 2.88, "Al184–O214": 2.8, "O187–Al194": 3.01, "O215–Al230": 3.18}, "largest_move_of_a_host_atom_angstrom": {"within 5 Å": 1.98, "beyond": 1.13}, "included_correction_for_periodic_images_eV": 0.0, "near_atoms_angstrom": {"Al188": [0.13, 0.78, 1.42], "Al146": [-0.07, -1.75, 0.41], "Al245": [-2.4, -0.28, 0.8], "O238": [1.36, -1.9, -1.07], "O163": [0.32, 2.49, 0.74], "O175": [1.98, 0.14, 1.77], "O231": [-1.91, 1.49, 1.25], "O206": [-2.67, -0.36, -0.89], "O221": [-0.45, -0.83, -2.78], "O177": [-1.77, -1.86, 1.45], "Al194": [-1.82, -1.43, -1.84], "O237": [-1.08, 2.16, -1.72], "O181": [-1.06, -2.67, -0.84], "O127": [0.97, -2.63, 1.61], "O126": [3.21, 0.24, -0.71], "Al240": [-1.39, 3.02, 0.12], "Al216": [3.0, -1.54, -0.7], "O141": [1.75, 1.94, -2.43], "Al109": [1.04, -1.95, -2.88], "Al129": [0.08, 2.15, -3.03], "As2": [0.15, 0.39, 4.02], "Al165": [-0.45, -4.13, -1.62], "Al184": [-0.71, -0.4, -4.44], "O215": [-0.51, 1.35, -4.5], "O224": [-1.34, 4.68, -0.94], "O131": [-1.78, 4.44, 1.4], "O195": [0.7, 3.74, -3.77], "O159": [-3.0, -4.57, 0.86], "O244": [-2.16, -4.9, -1.84], "Al196": [-3.51, -3.93, -2.35], "Al189": [-3.8, -1.54, -4.2], "Al124": [-2.49, 5.53, 0.14], "Al150": [-1.44, 5.31, -2.65], "O136": [-4.3, 5.4, -0.22], "O226": [4.88, -4.04, -3.44], "O174": [-4.09, -4.68, -3.86], "O139": [-4.91, -2.31, -5.25], "Al158": [5.83, -0.63, -5.45], "O164": [5.56, 5.44, -2.78], "Al155": [-5.75, -5.13, -4.04], "Al223": [-4.98, -2.58, -7.0], "O243": [5.59, 5.86, -5.51]}}, "change of HSE06's formation energy in a cell of twice the area, eV": 0.05, "higher_forms_without_the_electronic_search": {"HSE06": [{"eV_higher": 0.32, "net_spin_moment_mu_B": 0}], "r²SCAN": [{"eV_higher": 0.11, "net_spin_moment_mu_B": 0}, {"eV_higher": 0.51, "net_spin_moment_mu_B": 0, "new_bonds_angstrom": {"Al129–Al146": 2.75, "O177–Al188": 1.85}, "broken_bonds_angstrom": {"Al130–O177": 3.81, "Al188–O231": 2.42}}]}}], "to_add_to_HSE06's_formation_energies_eV": {"with O from amorphous Al₂O₃ that is in equilibrium with the element Al": -5.0}, "charges_tried_and_not_held": {"r²SCAN": {"+2": "the charge or a change of bonds went elsewhere in the stack"}}, "agreement_of_the_functionals": {"formation_energies_of_one_sign": "1 of 1"}, "run_times": ["r²SCAN relaxation in our DFT code, 10 runs (246 to 247 atoms): 162 to 597 s each on 16 vCPUs (AMD EPYC, Intel Xeon).", "search of the defect's forms with the learned potential PET-MAD, 2 runs (246 atoms): 233 to 262 s each on 16 vCPUs (Intel Xeon).", "r²SCAN single point with a search for lower states in our DFT code, 3 runs (246 to 247 atoms): 108 to 362 s each on 32 vCPUs (AMD EPYC, Intel Xeon).", "r²SCAN rough single points on the proposed forms in our DFT code, 3 runs (246 atoms): 203 to 425 s each on 16 vCPUs (Intel Xeon).", "relaxations with a learned potential, and not DFT, 2 runs (246 atoms): 10 to 14 s each on one shared H100.", "HSE06 relaxation in our DFT code, 3 runs (246 to 247 atoms): 280 to 657 s each on 32 vCPUs (AMD EPYC, AMD EPYC 9755, Intel Xeon).", "HSE06 single point with a search for lower states in our DFT code (247 atoms): 54 s on one H200.", "HSE06 single point with a search for lower states in our DFT code (246 atoms): 53 s on one H100.", "HISS single point with a search for lower states in our DFT code (246 atoms): 78 s on one H100.", "HISS single point with a search for lower states in our DFT code (247 atoms): 81 s on one H200.", "TASK single point with a search for lower states in our DFT code (246 atoms): 17 s on one H100.", "TASK single point with a search for lower states in our DFT code (247 atoms): 102 s on 32 vCPUs (AMD EPYC).", "r²SCAN relaxation in our DFT code (247 atoms): 24 s on one H100.", "HSE06 relaxation in our DFT code (494 atoms): 60 s on one H200.", "HSE06 relaxation in our DFT code (493 atoms): 88 s on one H100."]}